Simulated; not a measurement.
{"formula": "CoRhAs6", "space_group": "C2/m", "property": "relaxed structure and formation energy", "method": {"name": "r²SCAN", "program": "dft", "known_error": "On compounds other than oxides and halides in our tests, it missed measured formation enthalpies by 0.06 eV per atom and volumes by 1.6% on average. Its competing phases and elements may have used any of our builds. Put on one zero, their energies agreed within 0.13 meV per atom in nine of ten, but about one magnetic run in fifty ended in another state."}, "notes": ["A learned potential took the relaxation's first steps, and DFT finished it. No distortion of lower symmetry was looked for, except any that an order of spins or orbitals brings, so the crystal may be unstable against one.", "The hull is built from a list of measured and predicted phases of these elements, in the same method. Most of those were relaxed by a learned potential and then loosely by DFT, which in a few left the potential's cell as it was.", "In our tests the cohesive energies of 22 transition metals missed by 0.4 eV per atom on average, and a compound carries its elements' errors in proportion.", "A label such as As1 counts that element's sites, in the structure's order.", "Our list of phases has no other structure of this formula, so none was compared.", "r²SCAN puts the magnetic metals Cr, Fe and Co too low in energy beside many of their compounds, so one that has been made can seem unstable, most of all where that element is among its competing phases. In our tests, the formation energies of CoSb, Co₂P, Zr₂Co, HfCo₂, FeGe, FeSi and Cr₃Si lay about 0.1 to 0.2 eV per atom above measured ones, but those of Pt's alloys with Cr or Fe (CrPt₃, FePt, FePt₃ and Fe₃Pt) lay about as far below."], "caution": "Some of these results are doubtful; see the notes after them.", "values": {"formation_energy_eV_per_atom": -0.38, "energy_above_hull_meV_per_atom": 9, "cohesive_energy_eV_per_atom": 3.8, "band_gap_eV": 0.0, "states_at_fermi_level_per_eV_per_atom": 0.005, "unenhanced_sommerfeld_coefficient_mJ_per_K2_per_mol_of_atoms": 0.011, "density_g_per_cm3": 6.96, "volume_Å3_per_atom": 18.23, "magnetic_order": "none", "dimensions_of_bonding": 3, "is_polar": false, "nearest_neighbours_Å": {"Co–As": 2.34, "Rh–As": 2.42}, "neighbours": {"Co": "6 As (2 at 2.34, 2 at 2.35 and 2 at 2.37 Å) [CoAs₆ octahedron, angles 83 to 97°]", "Rh": "6 As (2 at 2.42, 2 at 2.44 and 2 at 2.45 Å) [RhAs₆ octahedron, angles 83 to 97°]", "As1": "2 Rh at 2.42 Å and 2 As at 2.47 and 2.58 Å", "As2": "2 Co at 2.37 Å and 2 As at 2.47 and 2.58 Å", "As3": "1 Co at 2.35 Å, 1 Rh at 2.44 Å and 2 As at 2.48 and 2.59 Å", "As4": "1 Co at 2.34 Å, 1 Rh at 2.45 Å and 2 As at 2.48 and 2.59 Å"}, "lowest_mixture_of_other_formulas": [{"formula": "CoAs3", "space_group": "Im-3", "share_of_atoms": 0.5, "formation_energy_eV_per_atom": -0.285, "structure_is_from": "the Materials Project"}, {"formula": "RhAs3", "space_group": "Im-3", "share_of_atoms": 0.5, "formation_energy_eV_per_atom": -0.493, "structure_is_from": "the Materials Project"}], "energy_above_that_mixture_meV_per_atom": 9}, "structure": {"cell": {"a": 11.756, "b": 8.355, "c": 8.354, "beta": 134.68}, "sites": [["Co", "4e", 0.25, 0.25, 0], ["Rh", "4f", 0.25, 0.25, 0.5], ["As", "4i", 0.145, 0, 0.2943], ["As", "4i", 0.1507, 0, 0.9913], ["As", "8j", 0.0073, 0.3452, 0.6554], ["As", "8j", 0.1547, 0.3519, 0.1484]], "relaxed_in": "r²SCAN", "before_relaxation": {"source": "a calculated one from the Alexandria database", "space_group": "C2/m", "cell": {"a": 11.855, "b": 8.427, "c": 8.428, "beta": 134.66}, "sites": [["Co", "4e", 0.25, 0.25, 0], ["Rh", "4f", 0.25, 0.25, 0.5], ["As", "4i", 0.1457, 0, 0.2946], ["As", "4i", 0.1521, 0, 0.992], ["As", "8j", 0.0078, 0.345, 0.657], ["As", "8j", 0.1549, 0.3507, 0.1482]]}}, "notes_on_the_results": {"notes": ["The states at the Fermi level are averaged over about 0.1 eV. The mesh of k-points doesn't resolve so few, so they and the Sommerfeld coefficient are only rough.", "Through its 6 As, Co shares corners with 2 Co (Co–As–Co 124°) and 4 Rh. Through its 6 As, Rh shares corners with 4 Co and 2 Rh (Rh–As–Rh 119°).", "The formation energy is relative to ferromagnetic fcc Co (lower in r²SCAN than its usual form), fcc Rh and black As (not its usual form).", "The relaxed crystal is itself among the listed phases, one from Alexandria.", "No moments survive from a start with parallel spins.", "Any gap is under 0.05 eV, as the valence and conduction bands touch or nearly do.", "Its bands, in r²SCAN, touch or overlap only slightly, and that functional can close a real gap."]}, "run_times": {"relaxation_and_ground_state": ["The learned potential PET-OMat, first guess at the structure, which DFT may not use (16 atoms): 15 s on 4 vCPUs (AMD EPYC).", "r²SCAN single point, 2 runs (16 atoms): 26 s (105 k-points, light settings) and 32 s (32 k-points, spin-polarised) on 4 vCPUs (AMD EPYC).", "r²SCAN single point, 2 runs (16 atoms): 13 s (105 k-points, spin-polarised, light settings) and 20 s (288 k-points) on 16 vCPUs (AMD EPYC).", "r²SCAN relaxation (16 atoms, 5×5×5 k-mesh, 6 steps): 29 s on 16 vCPUs (AMD EPYC).", "r²SCAN single point with band energies, 3 runs (16 atoms, 180 k-points): from 14 s (bands at 7 k-points) to 41 s (bands at 249 k-points) on 16 vCPUs (AMD EPYC), summing to 73 s.", "Together these used 41 vCPU-minutes."]}}